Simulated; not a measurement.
{"title": "On InF₃(01-12), one In atom takes 1 I in exchange for the surface's halide", "sort": "ligand exchange", "process": "A model of a step in thermal atomic layer etching. Materials and reagents are varied systematically, so this pair needn't be a known or workable etch.", "surface": "InF₃(01-12). The reacting atom is one of the top In atoms, chosen for its low coordination. It starts with 6 F as neighbours, of which no F is terminal.", "notation": "Each energy is that of its equation's right side less the left, so it's negative where energy is released. What isn't in square brackets is a gas.", "series": [{"series": "On fluorides and fluorinated surfaces, a metal atom takes 1 I in exchange for the surface's halide", "what_changes": "the surface", "here": "InF₃(01-12)"}, {"series": "On InF₃(01-12), one In atom takes 1 of an anionic ligand in exchange for the surface's halide", "what_changes": "the ligand", "here": "I"}, {"series": "On InF₃(01-12), one In atom takes one I after another", "what_changes": "their number", "here": 1}], "method": {"slab": "The slab was cut from the crystal, at r²SCAN+rVV10's lattice, as a stoichiometric and nonpolar one whose ending the learned potential PET-MAD chose. Both its sides were relaxed in r²SCAN+rVV10 before its lowest atoms were held. As it relaxed, the face rebuilt itself, so that its top octahedra share edges in pairs, and none has a terminal F. For this record DFT relaxed all but the 24 held atoms of the slab's 96 (In₂₄F₇₂), in a periodic cell of 11.46 by 11.74 Å at 61° (1.17 nm²) that is 30 Å high.", "dft": "Plane-wave PAW DFT in our DFT code, with a cutoff of 570 eV (around which the plane waves fade out), the Γ point alone, Gaussian smearing of 0.02 eV and a dipole correction. Each gas is one molecule in a box, at the same cutoff. Structures were converged on r²SCAN+rVV10's own forces, to 0.03 eV/Å unless a doubt says otherwise, by our optimiser, in which a learned potential only chooses the next point. Each energy is then a single point with a search for lower electronic states, magnetic ones included. The values in HSE06-D3(BJ), rev-vdW-DF2, RPBE and ωB97M-V are such single points on r²SCAN+rVV10's structures, and not those methods' own minima or saddles. RPBE has no dispersion term, so can put a state that dispersion binds, as it does a large adsorbed molecule, far too high.", "search": "Each changed surface was searched with the potential PET-MAD-S 1.6, learned from r²SCAN without spin, with D3(BJ) added, in 144 to 480 relaxations from random starts, short hot dynamics, ligands placed anew and hops of anions. Only forms in which every ligand is whole and bonded to the reacting atom, and no other metal atom has moved by over 1.6 Å, were counted. Those counts include a deeper search, from new starts and with more moves of anions, for the surface without its In atom and 3 F. The vacancy was also searched without the limit on moves, which found nothing over 0.1 eV below the given form. More starts were then made from these states' forms and their relatives' (with other ligands, or more or fewer, on this slab or a like one), and most were first relaxed and ranked with a second learned potential. Such a start led DFT to the given form of [the surface without its In atom and 3 F]. This record's counts and times leave out that ranking, and the starts that weren't kept. Molecules' shapes and spins were searched with the learned potential OrbMol-v2. DFT relaxed the lowest one or few of each, and its own lowest is given. A lower form may exist.", "crystal": "The bulk crystal is InF₃ in the space group R-3c, relaxed in r²SCAN+rVV10, with a 5×5×5 mesh of k-points."}, "known_errors": ["This sort missed our check against the temperatures at which chlorosilanes and TiCl₄ begin to etch fluoride powders, which tests only an order. Over 17 cases, the energy of an atom's whole removal from one flat face in r²SCAN+rVV10 put 28 of 38 like pairs (74%) in the measured order, where the mark was 75% and chance gives 50%. Those cases rest on seven slabs, and no other ligand or sort of surface was tested.", "A search with twice the effort and another seed led DFT to a form of one of the changed surfaces over 0.1 eV lower in 11 of 46 repeated cases (by up to 1.33 eV). Those repeats were made without any deeper search. On halides, slabs with 1.5 to 2.1 times the atoms changed 12 cases' energies by 0.076 eV on average (2.1% of their mean size), and by at most 0.22. VASP, on the same structures and where it found the same total moments, changed 26 cases' energies by 0.035 eV on average (1.3% of their mean size), and by at most 0.18. A finer k-mesh changed 24 cases' energies by 0.007 eV on average (0.2% of their mean size), and by at most 0.08.", "With two or more ligands on the atom, one search alone can miss a far lower form. ", "Molecules and crystals passed our check of the changes between like cases, against measured or tabulated enthalpies, which include the vibrations that these energies lack. r²SCAN+rVV10's mean errors, with their shares of the enthalpies' mean size, were 0.17 eV (5%) for 19 sublimations of halides, 0.10 eV (9%) for 13 gaseous dimers and adducts, 0.31 eV (33%) for 9 gas reactions that each exchange two to four F for Cl (half of it from InF₃ alone) and 0.33 eV (35%) for 4 reactions that form gaseous acetylacetonates. In the first two groups its values mostly lie above the enthalpies. On r²SCAN+rVV10's structures the four shares were 4, 8, 50 and 52% in HSE06-D3(BJ); 11, 10, 39 and 46% in rev-vdW-DF2; 43, 42, 41 and 53% in RPBE; 4, 5, 35 and 24% in ωB97M-V.", "Energies are electronic ones, extrapolated to no smearing, with no zero-point, thermal or entropy terms and no spin–orbit coupling. They hold for this slab and coverage, and the slab's size wasn't varied for this case.", "These are differences between minima. No barrier was calculated, nor any decomposition of the ligands, and each gas is the one written molecule, though some would condense or form larger ones."], "values": [{"quantity": "energy to take up the last ligand from its acid", "definition": "[the starting surface] + HI → [the surface with 1 I on its In atom and 1 F fewer] + HF", "eV": {"r²SCAN+rVV10": -0.6, "HSE06-D3(BJ)": -0.82, "rev-vdW-DF2": -0.65, "RPBE": -0.44, "ωB97M-V": -0.6}, "agreement": "The 4 methods with dispersion agree on the sign, and span 0.22 eV, or 37% of r²SCAN+rVV10's value. RPBE, without dispersion, has the same sign as r²SCAN+rVV10."}, {"quantity": "energy for the atom to leave with its ligands", "definition": "[the surface with 1 I on its In atom and 1 F fewer] → [the surface without its In atom and 3 F] + InF₂I", "eV": {"r²SCAN+rVV10": 4.4, "HSE06-D3(BJ)": 4.07, "rev-vdW-DF2": 3.48, "RPBE": 1.94, "ωB97M-V": 4.21}, "agreement": "The 4 methods with dispersion agree on the sign, and span 0.92 eV, or 21% of r²SCAN+rVV10's value. RPBE, without dispersion, has the same sign as r²SCAN+rVV10."}, {"quantity": "energy for the atom to leave as its plain halide", "definition": "[the starting surface] → [the surface without its In atom and 3 F] + InF₃", "eV": {"r²SCAN+rVV10": 4.86, "HSE06-D3(BJ)": 4.41, "rev-vdW-DF2": 3.85, "RPBE": 2.49, "ωB97M-V": 4.68}, "agreement": "The 4 methods with dispersion agree on the sign, and span 1.01 eV, or 21% of r²SCAN+rVV10's value. RPBE, without dispersion, has the same sign as r²SCAN+rVV10."}, {"quantity": "energy of the whole removal from this site", "definition": "[the starting surface] + HI → [the surface without its In atom and 3 F] + InF₂I + HF", "eV": {"r²SCAN+rVV10": 3.8, "HSE06-D3(BJ)": 3.25, "rev-vdW-DF2": 2.83, "RPBE": 1.5, "ωB97M-V": 3.61}, "agreement": "The 4 methods with dispersion agree on the sign, and span 0.97 eV, or 26% of r²SCAN+rVV10's value. RPBE, without dispersion, has the same sign as r²SCAN+rVV10."}, {"quantity": "energy of the whole removal from the bulk crystal", "definition": "[one In atom's share of the bulk crystal] + HI → InF₂I + HF", "eV": {"r²SCAN+rVV10": 2.61, "HSE06-D3(BJ)": 2.17, "rev-vdW-DF2": 1.92, "RPBE": 0.95, "ωB97M-V": 2.45}, "agreement": "The 4 methods with dispersion agree on the sign, and span 0.69 eV, or 26% of r²SCAN+rVV10's value. RPBE, without dispersion, has the same sign as r²SCAN+rVV10."}, {"quantity": "dimerisation energy of the product", "definition": "2 InF₂I → (InF₂I)₂", "eV": {"r²SCAN+rVV10": -2.15, "HSE06-D3(BJ)": -1.96, "rev-vdW-DF2": -1.78, "RPBE": -1.4, "ωB97M-V": -2.09}, "agreement": "The 4 methods with dispersion agree on the sign, and span 0.37 eV, or 17% of r²SCAN+rVV10's value. RPBE, without dispersion, has the same sign as r²SCAN+rVV10."}, {"quantity": "energy to take up the last ligand from another reagent", "definition": "[the starting surface] + SiI₄ → [the surface with 1 I on its In atom and 1 F fewer] + SiFI₃", "eV": {"r²SCAN+rVV10": -1.17, "HSE06-D3(BJ)": -1.19, "rev-vdW-DF2": -1.15, "RPBE": -0.93, "ωB97M-V": -1.17}, "agreement": "The 4 methods with dispersion agree on the sign, and span 0.04 eV, or 3% of r²SCAN+rVV10's value. RPBE, without dispersion, has the same sign as r²SCAN+rVV10."}, {"quantity": "energy of the whole removal from this site by that reagent", "definition": "[the starting surface] + SiI₄ → [the surface without its In atom and 3 F] + InF₂I + SiFI₃", "eV": {"r²SCAN+rVV10": 3.23, "HSE06-D3(BJ)": 2.88, "rev-vdW-DF2": 2.33, "RPBE": 1.02, "ωB97M-V": 3.04}, "agreement": "The 4 methods with dispersion agree on the sign, and span 0.90 eV, or 28% of r²SCAN+rVV10's value. RPBE, without dispersion, has the same sign as r²SCAN+rVV10."}], "states": {"about": "All of these are r²SCAN+rVV10's, unless a key names another method. An atom's number is its place in the cell, and a bonded neighbour is any atom within about 1.3 times the sum of the covalent radii. A slab's gap and edges are those of the whole thin slab at its k-points, surface states and underside included, so they aren't the material's own. Where a molecule has no bound empty level, its LUMO is a state of its box. The dipole is the whole cell's, and is positive where its positive end is on top. Numbers differ from state to state. Positions are those of the reacting atom, its ligands and their bonded neighbours, or of the atoms around a vacancy, with the vacuum along +z.", "each": [{"state": "the starting surface", "formula": "In₂₄F₇₂", "bonded_neighbours_Å": {"In22": "F41 2.08, F42 2.08, F74 2.09, F86 2.09, F88 2.10, F91 2.13"}, "bonds_that_tie_it_to_the_surface_Å": {"In22": [2.08, 2.08, 2.09, 2.09, 2.1, 2.13]}, "bader_charges_e": {"In22": 2.23}, "gap_eV": {"r²SCAN+rVV10": 4.75, "HSE06-D3(BJ)": 6.19}, "band_edges_from_the_vacuum_eV": {"r²SCAN+rVV10": {"highest_filled": -9.62, "lowest_empty": -4.87}, "HSE06-D3(BJ)": {"highest_filled": -10.73, "lowest_empty": -4.55}}, "dipole_e_Å": -0.01, "positions_Å": "In22 2.01 -0.08 14.93; F41 0.46 1.10 15.64; F42 1.37 0.62 13.08; F74 3.32 1.38 15.64; F86 3.42 -1.03 13.72; F88 0.45 -1.48 14.90; F91 3.22 -1.28 16.20"}, {"state": "the surface with 1 I on its In atom and 1 F fewer", "formula": "In₂₄IF₇₁", "other_starts_relaxed_by_dft_lie_higher_by_eV": [0.45], "bonded_neighbours_Å": {"In22": "F41 2.07, F42 2.08, F85 2.08, F87 2.10, F73 2.11, I96 2.89"}, "bonds_that_tie_it_to_the_surface_Å": {"In22": [2.07, 2.08, 2.08, 2.1, 2.11]}, "ligands'_bonds_to_metal_atoms_Å": ["I: I96–In22 2.89, I96–In24 2.86"], "rise_from_its_starting_place_Å": 0.09, "bader_charges_e": {"In22": 2.08, "I96": -0.37}, "gap_eV": {"r²SCAN+rVV10": 2.71, "HSE06-D3(BJ)": 3.52}, "band_edges_from_the_vacuum_eV": {"r²SCAN+rVV10": {"highest_filled": -7.38, "lowest_empty": -4.67}, "HSE06-D3(BJ)": {"highest_filled": -7.86, "lowest_empty": -4.34}}, "dipole_e_Å": 0.09, "positions_Å": "In22 1.92 -0.05 15.02; In24 4.44 -2.56 14.95; F41 0.30 1.07 15.68; F42 1.38 0.60 13.12; F73 3.19 1.55 15.54; F85 3.43 -1.02 13.96; F87 0.41 -1.50 14.87; I96 3.35 -1.23 17.23"}, {"state": "HI", "formula": "HI", "bonded_neighbours_Å": {"H1": "I2 1.61"}, "bader_charges_e": {"H1": -0.06, "I2": 0.06}}, {"state": "HF", "formula": "HF", "bonded_neighbours_Å": {"H1": "F2 0.92"}, "bader_charges_e": {"H1": 0.72, "F2": -0.72}}, {"state": "the surface without its In atom and 3 F", "formula": "In₂₃F₆₉", "other_starts_relaxed_by_dft_lie_higher_by_eV": [0.22, 0.49, 0.71, 0.75], "bonded_neighbours_Å": {"F41": "In21 2.05, In8 2.10", "In21": "F40 1.93, F34 2.05, F41 2.05, F81 2.09, F69 2.09", "F40": "In21 1.93", "F84": "In9 2.07, In23 2.17", "F72": "In20 2.10, In17 2.14", "In23": "F59 2.07, F75 2.09, F68 2.10, F87 2.10, F74 2.15, F84 2.17", "F87": "In23 2.10, In9 2.14", "In9": "F84 2.07, F77 2.09, F82 2.10, F88 2.10, F43 2.10, F87 2.14"}, "gap_eV": {"r²SCAN+rVV10": 3.93, "HSE06-D3(BJ)": 5.39}, "dipole_e_Å": -0.36, "positions_Å": "In9 -5.19 -0.58 14.92; In21 -0.12 1.24 14.42; In23 -7.16 -3.26 14.96; F40 -0.06 1.31 16.34; F41 1.30 0.51 13.12; F72 3.00 3.24 15.85; F84 -6.94 -1.30 14.07; F87 -6.02 -2.05 16.24"}, {"state": "InF₂I", "formula": "InIF₂", "bonded_neighbours_Å": {"In1": "F3 1.93, F2 1.93, I4 2.60"}, "bader_charges_e": {"In1": 1.71, "F2": -0.7, "F3": -0.7, "I4": -0.31}, "homo_lumo_gap_eV": {"r²SCAN+rVV10": 3.95, "HSE06-D3(BJ)": 4.68}, "positions_Å": "In1 8.02 8.66 7.97; F2 7.94 9.79 9.53; F3 8.82 9.60 6.47; I4 7.18 6.21 7.87"}, {"state": "InF₃", "formula": "InF₃", "bonded_neighbours_Å": {"In1": "F4 1.92, F3 1.92, F2 1.92"}, "bader_charges_e": {"In1": 2.05, "F4": -0.68}}, {"state": "(InF₂I)₂", "formula": "In₂I₂F₄", "bonded_neighbours_Å": {"In1": "F2 1.93, F7 2.10, F3 2.10, I4 2.60", "In5": "F6 1.93, F3 2.10, F7 2.10, I8 2.60"}, "bader_charges_e": {"In1": 1.76, "In5": 1.76, "F7": -0.74, "I8": -0.32}}, {"state": "SiI₄", "formula": "SiI₄", "bonded_neighbours_Å": {"Si1": "I5 2.44, I3 2.44, I2 2.44, I4 2.44"}, "bader_charges_e": {"Si1": 2.04, "I5": -0.51}}, {"state": "SiFI₃", "formula": "SiI₃F", "bonded_neighbours_Å": {"Si1": "F2 1.58, I5 2.42, I3 2.42, I4 2.42"}, "bader_charges_e": {"Si1": 2.5, "F2": -0.87, "I5": -0.54}}]}, "run_times": ["r²SCAN+rVV10 relaxation in our DFT code, with the learned potential PET-MAD choosing the steps, 13 runs (92 to 96 atoms): 27 to 109 s each on 16 vCPUs (AMD EPYC, AMD EPYC 9755, Intel Xeon).", "r²SCAN+rVV10 single point in our DFT code, with a search for lower electronic states, 13 runs (92 to 96 atoms): 34 to 104 s each on 16 vCPUs (AMD EPYC, AMD EPYC 9755).", "search for low forms with the learned potential PET-MAD and D3(BJ), 5 runs (92 to 96 atoms): 599 to 2,732 s each on 16 vCPUs (AMD EPYC, Intel Xeon).", "search for low forms with the learned potential PET-MAD and D3(BJ) (96 atoms): 1,426 s on 32 vCPUs (AMD EPYC).", "rev-vdW-DF2 single point in our DFT code, with a search for lower electronic states, 4 runs (92 to 96 atoms): 29 to 76 s each on 16 vCPUs (AMD EPYC, AMD EPYC 9755, Intel Xeon).", "RPBE single point in our DFT code, with a search for lower electronic states, 4 runs (92 to 96 atoms): 19 to 68 s each on 16 vCPUs (AMD EPYC, AMD EPYC 9755, Intel Xeon).", "HSE06-D3(BJ) single point in our DFT code, with a search for lower electronic states, 2 runs (92 to 96 atoms): 15 s each on one H200.", "ωB97M-V single point in our DFT code, with a search for lower electronic states, 2 runs (92 to 96 atoms): 20 to 52 s each on one H200.", "HSE06-D3(BJ) single point in our DFT code, with a search for lower electronic states (96 atoms): 340 s on 16 vCPUs (Intel Xeon).", "ωB97M-V single point in our DFT code, with a search for lower electronic states (96 atoms): 1,958 s on 16 vCPUs (Intel Xeon).", "search for a molecule's low forms with the learned potential OrbMol-v2, 7 runs (2 to 7 atoms): 9 to 27 s each on 8 vCPUs (AMD EPYC).", "r²SCAN+rVV10 relaxation of a molecule in our DFT code, with the learned potential OrbMol-v2 choosing the steps, 7 runs (2 to 8 atoms): 12 to 38 s each on 16 vCPUs (AMD EPYC, Intel Xeon).", "r²SCAN+rVV10 single point of a molecule in our DFT code, with a search for lower electronic states, 6 runs (2 to 5 atoms): 32 to 64 s each on 8 vCPUs (AMD EPYC, Intel Xeon).", "rev-vdW-DF2 single point of a molecule in our DFT code, with a search for lower electronic states, 6 runs (2 to 5 atoms): 18 to 35 s each on 8 vCPUs (AMD EPYC, Intel Xeon).", "RPBE single point of a molecule in our DFT code, with a search for lower electronic states, 6 runs (2 to 5 atoms): 9 to 13 s each on 8 vCPUs (AMD EPYC).", "HSE06-D3(BJ) single point of a molecule in our DFT code, with a search for lower electronic states, 3 runs (2 to 4 atoms): 19 to 23 s each on 8 vCPUs (AMD EPYC).", "ωB97M-V single point of a molecule in our DFT code, with a search for lower electronic states, 3 runs (2 to 4 atoms): 58 to 90 s each on 8 vCPUs (AMD EPYC).", "HSE06-D3(BJ) single point in our DFT code, with a search for lower electronic states (92 atoms): 12 s on one H100.", "ωB97M-V single point in our DFT code, with a search for lower electronic states (92 atoms): 25 s on one H100.", "HSE06-D3(BJ) single point of a molecule in our DFT code, with a search for lower electronic states, 2 runs (4 to 8 atoms): 20 to 212 s each on 16 vCPUs (AMD EPYC, Intel Xeon).", "ωB97M-V single point of a molecule in our DFT code, with a search for lower electronic states, 2 runs (4 to 8 atoms): 116 to 169 s each on 16 vCPUs (AMD EPYC, Intel Xeon).", "r²SCAN+rVV10 single point of a molecule in our DFT code, with a search for lower electronic states (8 atoms): 97 s on 16 vCPUs (Intel Xeon).", "rev-vdW-DF2 single point of a molecule in our DFT code, with a search for lower electronic states (8 atoms): 18 s on 16 vCPUs (AMD EPYC).", "RPBE single point of a molecule in our DFT code, with a search for lower electronic states (8 atoms): 42 s on 16 vCPUs (Intel Xeon).", "HSE06-D3(BJ) single point of a molecule in our DFT code, with a search for lower electronic states, 2 runs (5 atoms): 11 to 17 s each on one H200.", "ωB97M-V single point of a molecule in our DFT code, with a search for lower electronic states, 2 runs (5 atoms): 18 to 20 s each on one H200.", "r²SCAN+rVV10 single point of the bulk crystal in our DFT code, with a search for lower electronic states (8 atoms): 4 s on 16 vCPUs (AMD EPYC).", "rev-vdW-DF2 single point of the bulk crystal in our DFT code, with a search for lower electronic states (8 atoms): 5 s on 16 vCPUs (AMD EPYC).", "RPBE single point of the bulk crystal in our DFT code, with a search for lower electronic states (8 atoms): 4 s on 16 vCPUs (AMD EPYC).", "HSE06-D3(BJ) single point of the bulk crystal in our DFT code, with a search for lower electronic states (8 atoms): 83 s on 16 vCPUs (AMD EPYC).", "ωB97M-V single point of the bulk crystal in our DFT code, with a search for lower electronic states (8 atoms): 22 s on one H200."]}